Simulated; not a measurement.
{"film": "amorphous Ga–Zn oxide (Ga:Zn = 1:2)", "defect": "an oxygen vacancy", "method": "Plane-wave PAW DFT in VASP 6.6.1, with the potentials In_d, Ga_d_GW, Zn, O and H, at 450 eV, in a periodic amorphous cell of about 72 metal atoms, made self-consistent at the one k-point (¼, ¼, ¼). Each run begins with a rough one in PBEsol, which in a charged cell gives a BRMIX warning, as it starts from neutral atoms. Every run is a single point at a structure that r²SCAN relaxed in our DFT code, in a cell that a learned potential had quenched. A defect's structure is a minimum from a search about one site. It needn't be the lowest there, nor its charge the stable one. The cell has one defect for about 100 O, and a uniform background cancels any charge. Its O are matched to the perfect film's by the least movement, which also names any vacant site, and a distance from the defect is from the nearest of that site and its H. r²SCAN and LAK are meta-GGAs, and HSE06 is a screened hybrid. A shift is a core electron's binding energy, as XPS sees it, less its element's mean in the perfect cell. An initial-state shift has no hole, and is that of the depth of r²SCAN's 1s level, for the metals too. A shift with the hole comes from the cost in total energy of taking an electron from one atom's O 1s, In 3d, Ga 2p or Zn 2p shell and out of the cell, while the valence electrons relax, without spin, and the atoms and the other core electrons are held. That cost less the 1s level's depth is set against its mean over eight O, or two atoms of that metal, drawn at random from the perfect cell, and the difference is added to the initial-state shift. A defect's cell is aligned with the perfect one on the levels of the half of the atoms that lie furthest from the defect. The atoms described are any hydroxyl's O, the nearest metal to any H on metal and, where electrons are trapped, the nearby metal or pair of metals whose spheres gain most s electrons in r²SCAN. Beside an H, those must also match the metals that hold the electrons in our DFT code. If that leaves no O or no metal, the most changed one is added, which is that within 4 Å whose 1s level the defect moves most, up or down. In, Ga and Zn count as bonded to O within 2.65, 2.35 and 2.5 Å, and to H within 2.45, 2.2 and 2.25, and H to O within 1.3.", "film's_making": "The film is modelled by 7 cubic, periodic and stoichiometric cells of 156 atoms, with no surface and no hydrogen of their own. A learned potential cooled each from a melt, at 30 K/ps from 1,900 to 700 K, at no pressure. Most compositions were cooled more slowly, but those like this one then tend to crystallise. 1 more of this film's cells was dropped for beginning to crystallise. r²SCAN relaxed the cells to zero pressure, though a cube keeps a shear stress of about 1 GPa, and aged them: it put a vacancy (neutral, and +2) or a proton at each O, or a hydride beside each metal atom, relaxed, undid that and relaxed again, and kept any form that was over 0.04 eV lower with no O–O or metal–metal bond. A wider search can still find lower ones. A sputtered or ALD film isn't made so, and its structure may differ.", "known_errors": "An initial-state shift can have the wrong sign beside a defect: in our first 450 or so defects, r²SCAN's hole added 0.4 to 1.0 eV at a hydroxyl, and took 0.3 to 1.0 eV from a metal with trapped electrons, 0.2 ± 0.1 from a hydride's metal and 0.1 ± 0.2 from an O beside a vacancy. Beside a charged defect that was alone, with no free carriers, the shifts would be roughly 0.2 eV higher for each positive charge and lower for each negative one, which can be 100% of them, and that isn't added. The few drawn atoms leave the zero of the shifts with a hole unsure by about 0.04 eV, or 8% of a shift of 0.5 eV. In five defects' cells, a cutoff of 600 eV or four k-points moved r²SCAN's shifts by at most 0.01 eV, or 2% of their mean size. Between gases, such shifts were within about 5% of those of PySCF with all electrons, though each metal had only two or three gases. No larger cell was tried, and no second code has repeated a film.", "lab_check": "Against hydroxyls' measured O 1s shifts in eight crystalline hydroxides and oxyhydroxides, r²SCAN's were 14% (0.16 eV) off on average, mostly too small, which passes our bar of 25%. LAK's and HSE06's were 12% off. In amorphous InGaZnO₄, ZnGa₂O₄ and ZnAl₂O₄, seven separations of O 1s from a metal's line, less the same in that metal's own oxide, were 92% (0.23 eV) off in r²SCAN, which misses that bar, though the sources themselves scatter by 0.1 to 0.3 eV. The shifts of metal–metal bonds in GaSe and InSe had the right sign and were 33% too small, but are too few for a test. No shift at a vacancy or a hydride was checked.", "series": "XPS shifts: oxygen vacancies in amorphous Ga–Zn oxide (Ga:Zn = 1:2)", "cell": {"name": "cell 6, site 147", "atoms_with_no_defect": "Ga24 Zn48 O84", "side_Å": 12.54, "film's_density_g/cm³": 5.14}, "charge": "0", "metals_about_the_vacant_site_in_the_perfect_film": "GaZn2", "atoms_within_4_Å_of_the_defect_or_described_below,_by_their_numbers_in_this_cell,_xyz_in_Å": "the vacant site: 0.00 0.00 0.00; Ga 21: 0.44 -1.25 -0.68; Zn 35: -1.42 0.36 -0.36; Zn 32: -0.12 0.51 2.00; O 92: 2.00 -1.64 0.29; O 135: -1.84 1.25 1.36; O 125: 1.03 -1.28 -2.52; O 152: -2.85 -0.94 -0.29; O 142: -0.69 -2.80 -1.00; O 94: 2.63 1.58 0.22; O 84: -2.12 1.77 -1.58; Ga 4: 3.11 -0.14 0.79; Zn 57: -0.45 2.65 -2.05; O 114: 0.33 2.35 2.46; Ga 16: -2.32 -2.54 0.47; Zn 55: 1.54 2.95 1.01; O 128: -0.12 3.50 0.09; O 110: -0.34 -0.72 3.44; Zn 48: 1.22 0.50 -3.36; Ga 7: -1.33 3.06 1.47; O 96: 2.65 -0.03 2.55; Zn 26: -0.64 -2.24 -2.93; O 102: 1.48 2.41 -2.46; Zn 34: -3.31 0.12 2.02; Ga 5: 3.02 2.05 -1.52; O 108: -1.08 -3.50 1.52", "atoms": [{"line": "O 1s of atom 135", "is": "the most changed O within 4 Å", "neighbours_(and_how_many_O_each_metal_has)": "Ga at 1.88 Å (5 O), Zn at 1.97 Å (4 O), Zn at 1.98 Å (3 O), Zn at 1.98 Å (3 O)", "from_the_defect_Å": 2.61, "in_the_perfect_film": "Ga at 1.86 Å (5 O), Zn at 1.95 Å (4 O), Zn at 1.97 Å (4 O), Zn at 2.05 Å (4 O)", "moved_from_there_Å": 0.16, "initial-state_shift_in_r²SCAN_eV": 0.06, "of_which_the_change_from_the_perfect_film_eV": 0.37, "shift_with_the_hole_eV": {"r²SCAN": -0.03, "LAK": -0.07, "HSE06": -0.05}}, {"line": "Ga 2p of atom 21", "is": "a metal with a share of the trapped electrons", "neighbours": "O at 1.89, 1.93 and 1.94 Å; nearest metal Zn at 2.47 Å", "from_the_defect_Å": 1.49, "in_the_perfect_film": "O at 1.81, 1.84, 1.87 and 1.88 Å; nearest metal Zn at 2.68 Å", "moved_from_there_Å": 0.34, "s_electrons_gained_in_r²SCAN": 0.1, "initial-state_shift_in_r²SCAN_eV": 0.42, "of_which_the_change_from_the_perfect_film_eV": 0.28, "shift_with_the_hole_eV": {"r²SCAN": -0.08, "LAK": -0.06, "HSE06": -0.1}}, {"line": "Zn 2p of atom 35", "is": "a metal with a share of the trapped electrons", "neighbours": "O at 1.93, 1.98 and 1.99 Å; nearest metal Ga at 2.47 Å", "from_the_defect_Å": 1.51, "in_the_perfect_film": "O at 1.88, 1.93, 1.96 and 1.97 Å; nearest metal Zn at 2.82 Å", "moved_from_there_Å": 0.47, "s_electrons_gained_in_r²SCAN": 0.05, "initial-state_shift_in_r²SCAN_eV": 0.81, "of_which_the_change_from_the_perfect_film_eV": 1.1, "shift_with_the_hole_eV": {"r²SCAN": 0.05, "LAK": -0.01, "HSE06": -0.02}}], "other_atoms_within_4_Å": {"columns": "the atom (and its neighbours), its distance from the defect in Å, its initial-state shift in r²SCAN, and the change in that from the perfect film, in eV", "rows": ["Zn 32 (3 O, was 4 O) 2.07 1.01 0.84", "O 92 (Ga3) 2.60 0.67 0.00", "O 125 (GaZn3) 3.01 0.27 -0.13", "O 152 (GaZn2) 3.01 -0.60 -0.04", "O 142 (Ga2Zn2) 3.05 -0.17 -0.23", "O 94 (Ga2Zn) 3.08 0.38 0.09", "O 84 (GaZn3) 3.18 0.32 -0.04", "Ga 4 (4 O) 3.21 0.49 0.02", "Zn 57 (5 O) 3.38 0.06 0.08", "O 114 (GaZn3) 3.42 0.15 0.15", "Ga 16 (5 O) 3.47 -0.06 -0.11", "Zn 55 (4 O) 3.48 0.03 0.05", "O 128 (GaZn3) 3.51 -0.10 -0.03", "O 110 (GaZn3) 3.53 0.58 0.10", "Zn 48 (5 O) 3.61 -0.13 0.00", "Ga 7 (5 O) 3.64 0.08 0.11", "O 96 (GaZn2) 3.68 0.22 0.12", "Zn 26 (4 O) 3.74 0.04 -0.05", "O 102 (GaZn3) 3.75 -0.01 -0.01", "Zn 34 (4 O) 3.88 -0.35 -0.02", "Ga 5 (4 O) 3.96 -0.21 0.02", "O 108 (Ga2Zn) 3.97 -0.22 -0.11"]}, "initial-state_shifts_in_r²SCAN_of_the_cell's_83_O": {"mean_change_from_the_perfect_film_of_the_13_within_4_Å_eV": 0.02, "greatest_eV": {"here": 0.87, "at_the_same_sites_in_the_perfect_film": 0.89}, "number_over_+0.8_eV": {"here": 2, "at_the_same_sites_in_the_perfect_film": 1}}, "mean_seconds_for_one_hole_on_16_vCPUs,_with_the_last_two_starting_from_r²SCAN's_orbitals": {"the start in PBEsol": 188, "r²SCAN": 239, "LAK": 260, "HSE06": 2197}, "run_times": ["r²SCAN ground state, with core levels and field gradients, in VASP, 2 runs (155 to 156 atoms): 522 to 534 s each on 16 vCPUs (AMD EPYC, Intel Xeon).", "single points with a core hole in r²SCAN, then LAK, then HSE06, in VASP, 3 runs (155 atoms): 2,452 to 3,171 s each on 16 vCPUs (Intel Xeon).", "LAK ground state, with core levels and field gradients, in VASP (155 atoms): 674 s on 16 vCPUs (AMD EPYC).", "HSE06 ground state, with core levels and field gradients, in VASP (155 atoms): 2,461 s on 16 vCPUs (Intel Xeon)."]}